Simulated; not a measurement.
{"formula": "PrAlO3", "space_group": "R-3c", "property": "formation and cohesive energy", "units": {"formation energy": "eV per atom"}, "notes": ["These energies are for 0 K, without zero-point motion, and without spin–orbit coupling unless their method names it.", "The starting structure is a calculated one from the Materials Project, with 10 atoms in the primitive cell.", "Our PAW files hold the 4f electrons of Pr in the core, as those of a trivalent ion, so its 4f moments and levels are left out unless a method treats that shell by name.", "A method without structure_from relaxed the crystal itself. Its time sums all of its runs on this crystal, with any search of magnetic orders. A method with structure_from starts from that ground state, whose runs its time leaves out, and so does one with relaxed_again_from, which then relaxes the crystal by its own method. Runs on elements and free atoms, which many crystals share, are mostly left out too. Machines differ, so like runs' times can differ severalfold. K-points are counted before symmetry."], "calculated": {"the local density approximation": [{"method": "LDA", "program": "our DFT code", "notes": ["Its PAW files were made for PBE, and in tests two programs' LDA formation energies typically differed by 0.01 eV per atom, and by 0.02 in oxides."], "values": {"formation energy": -3.639}, "vCPU_hours": 0.013, "longest_run": "Our DFT code, LDA relaxation (10 atoms, 108 k-points, 6 steps): 5 s on 4 vCPUs (AMD EPYC)"}], "GGAs": [{"method": "BLYP", "program": "our DFT code", "values": {"formation energy": -3.331}, "vCPU_hours": 0.018, "longest_run": "Our DFT code, BLYP relaxation (10 atoms, 108 k-points, 6 steps): 6 s on 4 vCPUs (AMD EPYC)"}, {"method": "PBE", "program": "our DFT code", "values": {"formation energy": -3.198}, "vCPU_hours": 0.014, "longest_run": "Our DFT code, PBE relaxation (10 atoms, 108 k-points, 6 steps): 5 s on 4 vCPUs (AMD EPYC)"}, {"method": "PBEsol", "program": "our DFT code", "values": {"formation energy": -3.327}, "vCPU_hours": 0.013, "longest_run": "Our DFT code, PBEsol relaxation (10 atoms, 108 k-points, 5 steps): 4 s on 4 vCPUs (AMD EPYC)"}, {"method": "revPBE", "program": "our DFT code", "values": {"formation energy": -3.017}, "vCPU_hours": 0.018, "longest_run": "Our DFT code, revPBE relaxation (10 atoms, 108 k-points, 6 steps): 6 s on 4 vCPUs (AMD EPYC)"}, {"method": "RPBE", "program": "our DFT code", "values": {"formation energy": -2.993}, "vCPU_hours": 0.017, "longest_run": "Our DFT code, RPBE relaxation (10 atoms, 108 k-points, 6 steps): 5 s on 4 vCPUs (AMD EPYC)"}], "GGAs with dispersion forces": [{"method": "BEEF-vdW", "program": "VASP 6.6.1", "values": {"formation energy": -3.267}}, {"method": "optB86b-vdW", "program": "VASP 6.6.1", "values": {"formation energy": -3.486}}, {"method": "optB88-vdW", "program": "VASP 6.6.1", "values": {"formation energy": -3.574}}, {"method": "PBE+D3", "program": "our DFT code", "values": {"formation energy": -3.316}, "vCPU_hours": 0.018, "longest_run": "Our DFT code, PBE+D3 relaxation (10 atoms, 108 k-points, 6 steps): 5 s on 4 vCPUs (AMD EPYC)"}, {"method": "rev-vdW-DF2", "program": "VASP 6.6.1", "values": {"formation energy": -3.47}}, {"method": "revPBE+D3", "program": "our DFT code", "values": {"formation energy": -3.243}, "vCPU_hours": 0.018, "longest_run": "Our DFT code, revPBE+D3 relaxation (10 atoms, 108 k-points, 6 steps): 5 s on 4 vCPUs (AMD EPYC)"}, {"method": "rVV10", "program": "VASP 6.6.1", "values": {"formation energy": -3.449}}, {"method": "vdW-DF-cx", "program": "VASP 6.6.1", "values": {"formation energy": -3.439}}, {"method": "vdW-DF2", "program": "VASP 6.6.1", "values": {"formation energy": -3.563}}, {"method": "vdW-DF3-opt2", "program": "VASP 6.6.1", "values": {"formation energy": -3.511}}], "meta-GGAs": [{"method": "LAK", "program": "VASP 6.6.1", "values": {"formation energy": -3.527}}, {"method": "MS2", "program": "VASP 6.6.1", "values": {"formation energy": -3.385}}, {"method": "revTPSS", "program": "VASP 6.6.1", "notes": ["In our tests this functional took one or more elements, which it isn't run on, to energies that seem too low by over 0.1 eV per atom. A compound could do the same."], "values": {"formation energy": -3.352}}, {"method": "r²SCAN", "program": "our DFT code", "values": {"formation energy": -3.555}, "vCPU_hours": 0.032, "longest_run": "Our DFT code, r²SCAN relaxation (10 atoms, 108 k-points, 6 steps): 9 s on 4 vCPUs (AMD EPYC)"}, {"method": "r²SCAN", "program": "VASP 6.6.1", "values": {"formation energy": -3.581}}, {"method": "r²SCAN+D3", "program": "our DFT code", "values": {"formation energy": -3.614}, "vCPU_hours": 0.026, "longest_run": "Our DFT code, r²SCAN+D3 relaxation (10 atoms, 108 k-points, 6 steps): 8 s on 4 vCPUs (AMD EPYC)"}, {"method": "r²SCAN+D4", "program": "our DFT code", "values": {"formation energy": -3.616}, "vCPU_hours": 0.027, "longest_run": "Our DFT code, r²SCAN+D4 relaxation (10 atoms, 108 k-points, 6 steps): 8 s on 4 vCPUs (AMD EPYC)"}, {"method": "r²SCAN+rVV10", "program": "our DFT code", "values": {"formation energy": -3.634}, "vCPU_hours": 0.047, "longest_run": "Our DFT code, r²SCAN+rVV10 relaxation (10 atoms, 108 k-points, 6 steps): 13 s on 4 vCPUs (AMD EPYC)"}, {"method": "SCAN", "program": "VASP 6.6.1", "values": {"formation energy": -3.614}}], "hybrid functionals": [{"method": "B3LYP", "program": "our DFT code", "values": {"formation energy": -3.541}, "vCPU_hours": 0.18, "longest_run": "Our DFT code, B3LYP relaxation (10 atoms, 3×3×3 k-mesh, 6 steps): 22 s on 16 vCPUs (AMD EPYC)"}, {"method": "HSE06", "program": "our DFT code", "values": {"formation energy": -3.379}, "vCPU_hours": 0.22, "longest_run": "Our DFT code, HSE06 relaxation (10 atoms, 3×3×3 k-mesh, 6 steps): 27 s on 16 vCPUs (AMD EPYC)"}, {"method": "HSE06+D3", "program": "our DFT code", "values": {"formation energy": -3.515}, "vCPU_hours": 0.22, "longest_run": "Our DFT code, HSE06+D3 relaxation (10 atoms, 3×3×3 k-mesh, 6 steps): 33 s on 16 vCPUs (AMD EPYC)"}, {"method": "HSEsol", "program": "our DFT code", "values": {"formation energy": -3.499}, "vCPU_hours": 0.2, "longest_run": "Our DFT code, HSEsol relaxation (10 atoms, 3×3×3 k-mesh, 6 steps): 28 s on 16 vCPUs (AMD EPYC)"}, {"method": "PBE0", "program": "our DFT code", "values": {"formation energy": -3.408}, "vCPU_hours": 0.16, "longest_run": "Our DFT code, PBE0 relaxation (10 atoms, 3×3×3 k-mesh, 5 steps): 19 s on 16 vCPUs (AMD EPYC)"}, {"method": "r²SCAN0", "program": "our DFT code", "values": {"formation energy": -3.649}, "vCPU_hours": 0.18, "longest_run": "Our DFT code, r²SCAN0 relaxation (10 atoms, 3×3×3 k-mesh, 6 steps): 25 s on 16 vCPUs (AMD EPYC)"}, {"method": "r²SCANh", "program": "our DFT code", "values": {"formation energy": -3.594}, "vCPU_hours": 0.15, "longest_run": "Our DFT code, r²SCANh relaxation (10 atoms, 3×3×3 k-mesh, 5 steps): 20 s on 16 vCPUs (AMD EPYC)"}]}, "without_a_value": [{"methods": ["AM05 in VASP"], "why": "It ran, and gave no value of this that we count. Its report says: Elemental O couldn't be calculated in AM05, so there is no formation energy."}, {"methods": ["OFR2 in VASP"], "why": "Our set-up doesn't run it."}]}